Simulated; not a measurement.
{"property": "XPS core-level shifts at a defect", "host": "tetragonal SrTiO₃", "formula": "SrTiO3", "space_group": "I4/mcm", "defect": "Zn on a site of Ti", "symbol": "Zn_Ti(-2)", "charge": -2, "series": ["Core-level shifts of the host's atoms around a guest on a site of Ti in tetragonal SrTiO₃"], "method": "Every value is calculated by DFT, and not measured, in the plane-wave PAW program VASP 6.6.1. The cell has 130 sites, on a lattice from r²SCAN in our DFT code, with one mean-value k-point, a cutoff of 410 eV, a finer grid for the density than usual and the PAW files O, Sr_sv, Ti_sv and Zn. The start is the lowest state of this charge in an earlier search of many sites, shapes and spins, in r²SCAN and HSE06. Its relaxation is in the meta-GGA r²SCAN, as a closed shell. That state's bonds, charges and core levels are used to choose at most three atoms, within 5.5 Å of the defect. On that structure, r²SCAN, the screened hybrid HSE06 and the GGA PBEsol give each one's binding energy as the difference of two total energies (ΔSCF), without and with a whole core hole. Its electron leaves the cell, the valence electrons relax, and the atoms and the other core electrons are held. The hole has no spin, and there is no spin–orbit coupling. Such an energy holds a constant of the PAW file, so only its shift is given, from a reference in the same supercell. Our own code aligns each cell with the perfect one by its far atoms' core levels, and takes out the potential of a charged defect's images, as Kumagai and Oba's point charges (Phys. Rev. B 89, 195205) in the crystal's calculated static permittivity. Bader charges are from critic2, with the smooth valence density summed in the whole density's basins, so they can differ from all-electron ones. The warm-ups start from neutral atoms' density, which in a charged cell draws a harmless warning from VASP's mixer (BRMIX).", "definitions": "A positive shift is to a higher binding energy. It's that between two peaks of one sample, with one Fermi level, in the limit of few defects. A defect that moves the Fermi level also moves all the peaks together, which isn't counted. A charged defect's own potential is counted, with no screening by free carriers or by a nearby defect of the other sign. The initial-state part is from the Kohn–Sham core level in the ground state, and the screening part is the rest, which is negative where the electrons screen the hole better than at the reference. The final state is the one that an SCF with a closed shell reached, and there are no satellites, widths or intensities. Few atoms lie beside a dilute defect, so a shift doesn't show that its peak could be seen. A small v is a vacancy.", "lab_check": "This method missed its lab check, whose mark was a mean miss of 25%. On 36 shifts of a host's atom with one or two known bonds changed, r²SCAN's mean miss was 0.63 eV, or 56% of the measured shifts' mean size (59% in HSE06 and 52% in PBEsol). Of the 34 that were measured at 0.3 eV or more, it gave 33 the right sign and 1 almost no shift, but it gave the smaller shift of Si–H in silicon the wrong sign. All are lines of O, C, Si, Ge or As, so no metal's line was checked, and none was measured at a lone defect in a bulk crystal. They are of the same bond at a surface, at an interface or in a film, where its strain, screening and charge differ. Our shift was too large in 13 of the 14 where our defect was charged (mostly O–H), and too small in 15 of the 22 where it was neutral. On 6 shifts between two forms of a guest, mostly in heavily doped or implanted samples, r²SCAN's mean miss was 2.55 eV (89%), with every sign right. Most of that miss is from two shifts in SiO₂ between forms of opposite charge, which it made about 2.5 times too large.", "known_error": "In our tests in r²SCAN, a cell about twice as large moved 35 shifts at 16 charged defects by a mean 0.02 eV (1.5% of their mean size) and at most 0.08, and 12 shifts at 6 neutral ones by a mean 0.04 eV (6%) and at most 0.15, at a deep defect in silicon. A cutoff of 600 eV with harder PAW files for the light elements moved 20 shifts by a mean 0.01 eV (0.7%). Like atoms' core levels in the perfect cells differ by up to 0.04 eV, and mostly by under 0.01, so a shift of under 0.1 eV means little. Searching 47 defects again, with three times the random moves, found a state that was over 0.1 eV lower at 5 of their 154 stable charges (3%), all in oxides.", "notes": ["Zn's own line isn't given, as this defect is the reference for Zn's other forms in this crystal."], "lines": [{"line": "O 1s", "atom": "O5", "which": "the O whose bonds the defect changes most, or one of several such, which is on or near a site of its own, 2.0 Å from the nearest part of the defect", "neighbours_in_r²SCAN": "1 Ti at 1.83 Å, 1 Zn at 2.05 Å and 4 Sr at 2.59 to 2.88 Å", "Bader_charge_in_r²SCAN_e": -1.29, "against": "the line of O on the same kind of site in the perfect crystal", "shift_eV": {"r²SCAN": -0.14, "HSE06": -0.2, "PBEsol": -0.1}, "shift_from_the_mean_line_of_all_its_sites_eV": {"r²SCAN": -0.15, "HSE06": -0.2, "PBEsol": -0.1}, "agreement_between_methods": "The three methods don't settle the sign, as at least one is within 0.1 eV of zero. They span 0.10 eV, or 68% of their mean size.", "parts_in_r²SCAN_eV": {"initial_state": -0.19, "screening": 0.05}, "alignment_and_images_included_in_r²SCAN_eV": -0.07, "reference_sites_in_r²SCAN": [{"is_this_atom's": true, "share": 0.67, "neighbours": "2 Ti at 1.96 Å and 4 Sr at 2.67 to 2.85 Å", "Bader_charge_e": -1.31, "shift_from_the_mean_eV": 0.0}, {"share": 0.33, "neighbours": "2 Ti at 1.96 Å and 4 Sr at 2.76 Å", "Bader_charge_e": -1.31, "shift_from_the_mean_eV": 0.01}]}, {"line": "Ti 2p", "atom": "Ti20", "which": "of the Ti at and around the defect, the one with the largest initial-state shift, which is on or near a site of its own, 3.9 Å from the nearest part of the defect", "neighbours_in_r²SCAN": "6 O at 1.83 to 2.03 Å", "Bader_charge_in_r²SCAN_e": 2.28, "against": "the line of Ti in the perfect crystal", "shift_eV": {"r²SCAN": -0.22, "HSE06": -0.26, "PBEsol": -0.18}, "agreement_between_methods": "The three methods agree on the sign. They span 0.08 eV, or 36% of their mean size.", "parts_in_r²SCAN_eV": {"initial_state": -0.3, "screening": 0.08}, "alignment_and_images_included_in_r²SCAN_eV": -0.07, "reference_sites_in_r²SCAN": [{"neighbours": "6 O at 1.96 Å", "Bader_charge_e": 2.3}]}], "structure_in_r²SCAN": {"shape": "One Zn lies on a 6-fold site of Ti, with 6 O at 2.04 to 2.05 Å.", "largest_force_eV_per_Å": 0.02, "triplet_above_the_closed_shell_at_this_structure_and_k_point_eV": 2.68, "nearest_and_most_shifted_atoms": {"columns": "atom, x, y and z (Å from the defect's middle), Bader charge (e), and initial-state shift (eV; O 1s, Sr 3d and Ti 2p) from its own site in the perfect crystal, or for one of the defect's own atoms from its reference", "rows": ["Zn1 0.000 0.000 0.000 +1.40 –", "O2 0.030 0.043 -2.042 -1.29 -0.18", "O3 1.564 1.317 0.046 -1.29 -0.17", "O4 -0.038 -0.047 2.045 -1.29 -0.17", "O5 1.303 -1.580 0.007 -1.29 -0.19", "O6 -1.570 -1.315 -0.034 -1.29 -0.16", "O7 -1.311 1.576 -0.001 -1.29 -0.18", "Sr8 -0.003 -2.720 1.935 +1.62 +0.07", "Sr9 0.006 2.723 -1.941 +1.62 +0.07", "Sr10 -2.729 0.010 1.939 +1.62 +0.07", "Sr11 -0.008 -2.726 -1.947 +1.62 +0.08", "Sr12 2.733 -0.003 1.938 +1.62 +0.07", "Sr13 -2.729 0.009 -1.943 +1.62 +0.07", "Sr14 0.009 2.731 1.941 +1.62 +0.08", "Sr15 2.730 -0.004 -1.945 +1.62 +0.07", "Ti16 2.730 -2.730 -0.016 +2.28 -0.29", "Ti17 2.748 2.716 -0.002 +2.28 -0.29", "Ti18 -2.749 -2.714 -0.008 +2.28 -0.29", "Ti19 -2.725 2.740 0.010 +2.28 -0.29", "Ti20 0.008 0.013 3.876 +2.28 -0.30", "Ti21 -0.005 -0.010 -3.876 +2.28 -0.29"]}, "primitive_cell_Å": ["-5.5178 0.0000 0.0000", "0.0000 -5.5178 0.0000", "2.7589 2.7589 3.9129"], "supercell_matrix": [[-2, 1, 0], [-1, -1, 1], [2, 1, 3]], "nearest_image_Å": 12.3}, "run_times": ["r²SCAN relaxation in VASP, with core levels and a triplet's single point (130 atoms): 1,068 s on 16 vCPUs (AMD EPYC).", "r²SCAN relaxation of the perfect cell in VASP, with core levels (130 atoms): 394 s on 16 vCPUs (AMD EPYC).", "r²SCAN single point in VASP, and its Bader charges in critic2, 2 runs (130 atoms): 269 to 337 s each on 16 vCPUs (AMD EPYC, Intel Xeon).", "r²SCAN single points without a core hole and with each, in VASP, from a semilocal warm-up, 3 runs (130 atoms): 746 to 1,190 s each on 16 vCPUs (AMD EPYC).", "HSE06 single point without a core hole, in VASP, from a semilocal warm-up, 2 runs (130 atoms): 1,125 to 1,209 s each on 16 vCPUs (AMD EPYC).", "HSE06 single point with a core hole, in VASP, from a semilocal warm-up, 5 runs (130 atoms): 1,174 to 2,605 s each on 16 vCPUs (AMD EPYC, Intel Xeon).", "PBEsol single points without a core hole and with each, in VASP, from a semilocal warm-up, 3 runs (130 atoms): 378 to 635 s each on 16 vCPUs (AMD EPYC, Intel Xeon).", "PBEsol single point without a core hole, in VASP, from a semilocal warm-up (130 atoms): 111 s on 16 vCPUs (AMD EPYC)."]}